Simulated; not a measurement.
{"formula": "Cu6Zn2Sn", "space_group": "C2/m", "property": "relaxed structure and formation energy", "method": {"name": "r²SCAN", "program": "dft", "known_error": "On alloys and other crystals with few anions or none in our tests, it missed measured formation enthalpies by 0.05 eV per atom and volumes by 1.5% on average. Its competing phases and elements may have used any of our builds. Put on one zero, their energies agreed within 0.13 meV per atom in nine of ten, but about one magnetic run in fifty ended in another state."}, "notes": ["A learned potential took the relaxation's first steps, and DFT finished it. No distortion of lower symmetry was looked for, except any that an order of spins or orbitals brings, so the crystal may be unstable against one.", "The values with spin–orbit coupling rest on a further run, with no atom moved. All the others leave it out.", "The hull is built from a list of measured and predicted phases of these elements, in the same method. Most of those were relaxed by a learned potential and then loosely by DFT, which in a few left the potential's cell as it was.", "In our tests the cohesive energies of 22 transition metals missed by 0.4 eV per atom on average, and a compound carries its elements' errors in proportion.", "The states at the Fermi level are averaged over about 0.1 eV.", "A label such as Cu1 counts that element's sites, in the structure's order.", "The formation energy is relative to fcc Cu, hcp Zn and grey Sn.", "Our list of phases has no other structure of this formula, so none was compared.", "r²SCAN puts grey tin, the reference for Sn, about 0.1 eV per atom too far below white tin, the metal (against the real difference in Mehl et al., arXiv:2010.07168). So a metal's formation energy can be about 0.1 eV too high for each Sn atom, as our fit to measured intermetallics also finds, with a wide scatter. That changes its energy above the hull only where elemental Sn is a competing phase."], "structure": {"cell": {"a": 8.143, "b": 3.769, "c": 8.065, "beta": 106.19}, "sites": [["Cu", "4i", 0.0036, 0, 0.345], ["Cu", "4i", 0.3355, 0, 0.1317], ["Cu", "4i", 0.3385, 0, 0.4469], ["Zn", "4i", 0.3207, 0, 0.7469], ["Sn", "2a", 0, 0, 0]], "relaxed_in": "r²SCAN", "before_relaxation": {"source": "a calculated one from the Alexandria database", "space_group": "C2/m", "cell": {"a": 8.282, "b": 3.779, "c": 8.267, "beta": 106.5}, "sites": [["Cu", "4i", 0.0022, 0, 0.3452], ["Cu", "4i", 0.3344, 0, 0.1322], ["Cu", "4i", 0.3382, 0, 0.4473], ["Zn", "4i", 0.3216, 0, 0.7456], ["Sn", "2a", 0, 0, 0]]}}, "values": {"formation_energy_eV_per_atom": 0.012, "energy_above_hull_meV_per_atom": 79, "cohesive_energy_eV_per_atom": 3.27, "band_gap_eV": 0.0, "states_at_fermi_level_per_eV_per_atom": 0.25, "unenhanced_sommerfeld_coefficient_mJ_per_K2_per_mol_of_atoms": 0.58, "density_g_per_cm3": 8.81, "volume_Å3_per_atom": 13.21, "magnetic_order": "none", "formation_energy_with_spin_orbit_eV_per_atom": 0.012, "band_gap_with_spin_orbit_eV": 0.0, "states_at_fermi_level_with_spin_orbit_per_eV_per_atom": 0.25, "dimensions_of_bonding": 3, "is_polar": false, "nearest_neighbours_Å": {"Cu–Zn": 2.46, "Cu–Cu": 2.52, "Cu–Sn": 2.64}, "neighbours": {"Cu1": "8 Cu at 2.52 to 2.66 Å, 3 Zn (1 at 2.54 and 2 at 2.60 Å) and 1 Sn at 2.77 Å [cuboctahedron]", "Cu2": "5 Cu (1 at 2.54, 2 at 2.66 and 2 at 2.89 Å), 4 Zn (2 at 2.61, 1 at 2.70 and 1 at 3.07 Å) and 3 Sn (1 at 2.64 and 2 at 2.70 Å) [cuboctahedron]", "Cu3": "3 Zn (1 at 2.46 and 2 at 2.56 Å) and 9 Cu at 2.53 to 2.66 Å [cuboctahedron]", "Zn": "10 Cu (9 at 2.46 to 2.70 and 1 at 3.07 Å) and 2 Sn at 2.86 Å [cuboctahedron]", "Sn": "8 Cu (2 at 2.64, 4 at 2.70 and 2 at 2.77 Å) and 4 Zn at 2.86 Å [cuboctahedron]"}, "shortest_distances_of_other_pairs_Å": {"Zn–Zn": 3.77, "Sn–Sn": 3.77}, "lowest_mixture_of_other_formulas": [{"formula": "Cu3Zn", "space_group": "Pm-3m", "share_of_atoms": 0.889, "formation_energy_eV_per_atom": -0.076, "structure_is_by_analogy": true}, {"formula": "Sn", "share_of_atoms": 0.111}], "energy_above_that_mixture_meV_per_atom": 79}, "notes_on_the_results": {"notes": ["No lower state came from starting with parallel spins."]}, "run_times": {"relaxation_and_ground_state": ["The learned potential PET-MAD, first guess at the structure, which DFT may not use (9 atoms): 19 s on 4 vCPUs (Intel Xeon).", "r²SCAN single point, 2 runs (9 atoms): 12 s (72 k-points, spin-polarised) and 15 s (288 k-points, light settings) on 4 vCPUs.", "r²SCAN single point, 3 runs (9 atoms): from 6 s (288 k-points, spin-polarised, light settings) to 21 s (768 k-points) on 16 vCPUs, summing to 34 s.", "r²SCAN relaxation, 2 runs (9 atoms): 16 s (300 k-points, 8 steps) and 21 s (768 k-points, 5 steps) on 16 vCPUs (AMD EPYC).", "r²SCAN single point with band energies (9 atoms, 384 k-points, bands at 546 k-points): 9 s on 16 vCPUs (AMD EPYC).", "r²SCAN single point with density of states (9 atoms, 192 k-points, 1,536-point k-mesh for the density of states): 12 s on 16 vCPUs (AMD EPYC).", "r²SCAN+SOC single point with density of states (9 atoms, 192 k-points, 1,536-point k-mesh for the density of states): 38 s on 16 vCPUs (AMD EPYC).", "Together these used 38 vCPU-minutes."]}}